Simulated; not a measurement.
{"formula": "Sr2CaP4", "space_group": "Fdd2", "property": "electronic permittivity and Born charges", "method": {"name": "HSE06 perturbation theory, with the ions held, on the structure from r²SCAN+rVV10", "program": "dft", "known_error": "In our tests of HSE06 on 19 crystals without moments, the electronic permittivity was typically 2% from the measured one, and at worst 35% too low."}, "notes": ["The indices and the reflectance, at normal incidence, hold well below the gap and above the vibrations, and the polarisability is by Clausius and Mossotti's relation. A single permittivity is a mean over directions, and the single index and the reflectance follow from the mean electronic permittivity. The principal indices are listed lowest first, and the birefringence is their spread.", "Tensors have x along a and y in the plane of a and b, and a Born tensor is that of the atom at its site's listed position, with a row for each direction of the field. An element's sites are numbered in the structure's order.", "The structure's stability wasn't tested in HSE06."], "caution": "Some of these results are doubtful; see the notes after them.", "values": {"electronic_permittivity": 7.96, "refractive_index": 2.82, "principal_refractive_indices": [2.702, 2.774, 2.979], "birefringence": 0.277, "reflectance_below_the_gap": 0.227, "electronic_polarisability_Å3_per_formula_unit": 28.8, "electronic_permittivity_tensor": [[8.87, 0, 0], [0, 7.69, 0], [0, 0, 7.3]], "born_charges_e": [{"site": "Sr", "mean": 2.41, "tensor": [[2.59, -0.15, 0.27], [0.36, 2.46, -0.29], [0.2, -0.33, 2.17]]}, {"site": "Ca", "mean": 2.2, "tensor": [[1.6, 0.86, 0], [0.33, 2.14, 0], [0, 0, 2.86]]}, {"site": "P1", "mean": -1.01, "tensor": [[-0.73, -0.75, 0.58], [-0.19, -1.09, -0.71], [0.51, -0.46, -1.22]]}, {"site": "P2", "mean": -2.5, "tensor": [[-2.66, -0.47, 0.84], [-0.34, -2.45, 0.51], [0.2, 0.02, -2.38]]}]}, "structure": {"cell": {"a": 14.197, "b": 17.255, "c": 5.632}, "sites": [["Sr", "16b", 0.0023, 0.1688, 0], ["Ca", "8a", 0, 0, 0.4885], ["P", "16b", 0.0799, 0.4991, 0.4914], ["P", "16b", 0.0958, 0.1724, 0.5006]], "relaxed_in": "r²SCAN+rVV10", "starting_structure": "a calculated one, made by putting other elements into a structure from the Materials Project or the Crystallography Open Database and relaxing it with the learned potential PET-OMat"}, "ground_state": {"method": "r²SCAN+rVV10", "program": "dft", "energy_above_hull_meV_per_atom": 14, "magnetic_order": "none"}, "notes_on_the_results": {"notes": ["Where the gap without exact exchange is narrow or closed, as it is here, HSE06's electronic permittivity can be far off.", "The remaining notes are on the crystal's structure and ground state.", "At its size, the gap in r²SCAN+rVV10 is typically 20 to 40% too narrow, by our tests, and can be under half the real one."]}, "run_times": {"this_property": ["HSE06 single point (14 atoms, 24 k-points): 21 s on 16 vCPUs (AMD EPYC).", "HSE06 DFPT permittivity and Born charges with their ground state (14 atoms, 24 k-points, further k-points of its own for the field's response): 1.8 min on 32 vCPUs (AMD EPYC).", "Together these used 64 vCPU-minutes."]}}